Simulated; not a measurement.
{"formula": "Cs3Mg2PuCl9", "space_group": "P-3m1", "property": "refractive index and optical absorption", "method": {"name": "r²SCAN+rVV10 by independent particles, moved to HSE06's gap, without excitons, local fields, phonons or spin–orbit coupling", "program": "dft", "known_error": "In our test on PbTe, whose gap spin–orbit coupling nearly closes, this method falsely made it a solar cell of 28% efficiency."}, "notes": ["Spin–orbit coupling, which is left out, splits a partly filled f shell, and may change the gap and this spectrum markedly.", "The onsets share the error of HSE06's gap. We have no test on such magnets, and in our tests on four magnetic dioxides of actinides HSE06 missed the measured gap by 0.3 eV on average.", "The remaining notes are on the crystal's structure and ground state.", "A partly filled 5f shell has several states in r²SCAN, and a calculation can end in one that is up to 0.1 eV per atom above the lowest, with another gap and another ranking of the magnetic orders. In our tests, r²SCAN put plutonium's dihalides, Pu₂Cl₅ and Pu₂Br₅ 50 to 150 meV per atom below mixtures of the metal and the trihalide. That is doubtful, since a study of the phase diagram of Pu and PuCl₃ found no lower chloride (Los Alamos report LADC-5728).", "r²SCAN puts the filled 5f levels of plutonium too high and the empty ones too low, so the real gap may be much wider than r²SCAN's, as it was by 1.5 to 2 eV in our tests of three dioxides.", "The ground state's two gaps alone don't show whether spin–orbit coupling has inverted the bands.", "With spin–orbit coupling a gap in r²SCAN+rVV10 is usually too narrow, unless the bands are inverted, so it needn't be nearer the real one than the gap without.", "r²SCAN+rVV10 can choose the wrong magnetic order, or give one to a crystal that really has none."], "caution": "Some of these results are doubtful; see the notes after them.", "values": {"refractive_index_at_long_wavelengths": 1.79, "electronic_permittivity": 3.19, "refractive_index_at_589_nm": 1.98, "refractive_index_at_589_nm_by_polarisation": {"across c": 2.02, "along c": 1.92}, "birefringence_at_long_wavelengths": 0.013, "birefringence_at_589_nm": 0.139, "abbe_number": null, "onset_of_direct_absorption_at_1_per_μm_eV": 1.72, "onset_above_band_gap_eV": 0.2, "onset_of_direct_absorption_at_10_per_μm_eV": 7.45, "direct_absorption_at_589_nm_per_μm": 2.8, "efficiency_of_an_ideal_solar_cell_0.5_μm_thick_by_direct_absorption_percent": 23.8}, "structure": {"cell": {"a": 7.353, "c": 9.071}, "sites": [["Cs", "1a", 0, 0, 0], ["Cs", "2d", "1/3", "2/3", 0.3306], ["Mg", "2d", "1/3", "2/3", 0.8471], ["Pu", "1b", 0, 0, 0.5], ["Cl", "3e", 0.5, 0, 0], ["Cl", "6i", 0.1765, 0.8235, 0.6835]], "relaxed_in": "r²SCAN+rVV10", "starting_structure": "a calculated one from the Alexandria database"}, "ground_state": {"method": "r²SCAN+rVV10", "program": "dft", "energy_above_hull_meV_per_atom": 21, "magnetic_order": "ferromagnetic", "kind_of_order_is_decided_in_this_method": false}, "notes_on_the_results": {"notes": ["Spin–orbit coupling takes much of r²SCAN+rVV10's gap, so this spectrum, which lacks it, may be far from the real one.", "Every transition is moved up by 1.08 eV, which makes the least direct gap 1.52 eV, as in HSE06. That is also its band gap.", "The transition across r²SCAN+rVV10's least direct gap, at Γ, is weak: its Kane energy 2|p|²/m is 0.06 eV, as a mean over polarisations (0.02 across c and 0.15 along c). No transition at that point up to 3.0 eV higher has a mean Kane energy of 1 eV.", "Some polarisation reaches 1 per μm at 1.55 eV, and each has done so by 1.82 eV. But they don't all reach it at once until 2.05 eV. By axis, it is first reached at 1.72 eV across c and 1.61 eV along c.", "Up to 9 eV, the mean ε₂, smoothed by 0.1 eV, has peaks of 1.0 at 2.3 eV, 0.82 at 2.9 eV and 1.9 at 8.0 eV.", "Light of 589 nm lies above the direct gap, so the index there is the real part of a complex one, which we haven't tested and which can change fast with the wavelength. The mean index doesn't rise from 656 nm to 486, where it is 1.85 and 1.75, so it has no Abbe number.", "Sunlight (AM1.5G) offers 28.5 mA/cm² above the band gap of 1.52 eV, of which a film 500 nm thick on a mirror, with no reflection at its front, absorbs 21.3. With only the radiative loss of a perfect absorber with that gap, a film's efficiency would be 23.8%. That is as uncertain as the absorption near the edge.", "The shift exceeds the gap that it corrects, so the strength of the absorption near the edge is uncertain. Where that absorption is strong, the index is uncertain too, even at long wavelengths. In a magnet one shift for all transitions is crude, and those within an ion's own shell, which colour many such crystals, are missing. With Pu, spin–orbit coupling could lower the edge by anything from almost nothing to about 1.2 eV, and no value from this spectrum is corrected for that. If p, d or f levels of Pu form a band edge, spin–orbit coupling mixes them, which can brighten a weak or forbidden transition, though not one that parity forbids, and can shrink the spread between polarisations. r²SCAN+rVV10 misplaces the f levels of Pu, so the transitions from or to them are unreliable.", "The order of its spins splits polarisations that the given structure makes alike, so the spread of the onsets is unsure, and the birefringence may owe something to that order.", "The remaining notes are on the crystal's structure and ground state.", "The ground state's moments on plutonium are the spins alone, without the orbital moments that spin–orbit coupling brings. The real moments on plutonium, and their order, may be quite different, or they may vanish.", "The magnetic order is undecided, since the lowest states are too close to rank with confidence. The spins lie 7.4 Å or more apart and hardly couple, so they would be paramagnetic at all but the lowest temperatures."]}, "run_times": {"this_property": ["HSE06 single point with band energies, 2 runs (15 atoms, 18 k-points, bands at 5 k-points, spin-polarised): 8.2 to 13 min each on 16 vCPUs (Intel Xeon).", "PBEsol+U single point, 3 runs (15 atoms, 9 k-points, spin-polarised): 32 to 85 s each on 4 vCPUs (Intel Xeon), summing to 2.5 min.", "PBEsol+U search for the lowest filling of the orbitals (15 atoms, 9 k-points, spin-polarised, light settings): 3.6 min on 4 vCPUs (Intel Xeon).", "r²SCAN+rVV10 single point with independent-particle optics, 2 runs (15 atoms, 90 k-points, spin-polarised): 94 s (1 k-point for the optics, 32 empty bands) and 17 min (88 empty bands, k·p interpolation between the k-points) on 16 vCPUs (Intel Xeon).", "Together these used 11 vCPU-hours."]}}